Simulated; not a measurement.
{"material": "Si/Si₀.₇₁₈₇₅Ge₀.₂₈₁₂₅ on Si(001)", "family": "junctions of silicon, germanium and tin", "design": {"substrate": "Si", "face": "001", "first": "Si", "second": "Si0.71875Ge0.28125"}, "junction": "Si/Si₀.₇₁₈₇₅Ge₀.₂₈₁₂₅ on Si(001)", "substrate": "Si", "face": "001", "method": "VASP. Each layer is strained to the substrate's lattice and relaxed in r²SCAN+rVV10. Its band edges are HSE06's, plus the shift that spin–orbit coupling gives the valence edge in r²SCAN. A superlattice of the two, relaxed in r²SCAN, lines them up. An alloy's conduction edge is the centre of its lowest unfolded valley. Its valence edge comes from the centre of its cell's three top levels, split again by the standard three-band formula, with its parents' calculated splitting under this strain and the cell's own strength of spin–orbit coupling.", "check_against_measurements": {"summary": "Against 19 measured junctions on (001), the barrier for holes missed by 0.10 eV on average, which passed narrowly. Most were measured by only one laboratory each, 17 have pure silicon as one side, and only three differ in tin, by up to 10%. The four barriers for electrons all join silicon to alloys with at most 35% germanium, so those in germanium-rich or tin alloys are unchecked, as are junctions of germanium with its tin alloys, the (110) face and the gaps.", "properties": {"barrier for holes": {"bar": "met", "least_change_taken_as_resolved": "0.2 eV"}, "barrier for electrons": {"bar": "missed, with only four measured junctions against the six needed, though those were 0.05 eV off on average", "least_change_taken_as_resolved": "0.2 eV"}}}, "limits": "The atoms are at rest and the interfaces abrupt. Each layer is taken as coherent and uniform, whether or not it could be grown so. This method's gaps are mostly too small, by up to about 0.3 eV in cubic III–V compounds, 0.5 in cubic II–VI ones and 0.9 in ZnO, so it can close a narrow gap that is really open. Against the centre of the top levels in cells of 256 atoms, in r²SCAN without spin–orbit coupling, an alloy's valence edge was mostly within 0.04 eV, but up to 0.12 too low in alloys of very unlike anions, whose highest, partly localised level lay up to 0.18 above it. The small cell also mixes the valleys, so the conduction edge can lie 0.3 eV above the cell's lowest level, and is then uncertain by about 0.1.", "definition": "A barrier is the step in energy that a carrier meets in passing from the first layer into the second, as the mean of the superlattice's two interfaces. For electrons it is the second layer's conduction edge less the first's, and for holes the first layer's valence edge less the second's.", "barriers_eV": {"HSE06": {"electrons": 0.089, "holes": -0.27}, "HSE06 with spin–orbit coupling": {"electrons": 0.089, "holes": -0.297}}, "alignment_as_calculated": "of type II, with electrons in the first layer and holes in the second, whose edges lie 0.83 eV apart, though its smaller barrier is near enough to zero for the method's error to change the type", "first_layer": {"material": "Si", "cell": "four atoms", "unstrained_a_by_Vegards_law_A": 5.432, "mean_strain_in_plane_percent": 0.0, "strain_along_growth_axis_percent": 0.0, "mean_tensile_stress_in_plane_GPa": 0.0, "mean_bond_lengths_A": {"Si–Si": 2.352}, "band_gap_eV": {"HSE06": 1.138, "HSE06 with spin–orbit coupling": 1.123}, "HSE06_valleys_above_conduction_edge_eV": {"Δ": [-0.0, -0.0, 0.0], "X": [0.15, 0.15, 0.15], "L": [1.1, 1.1, 1.1, 1.1], "Γ": [2.18]}, "r2SCAN_splitting_of_top_two_valence_bands_eV": 0.0, "structure_before_relaxing": {"cell_A": [[3.841, 0.0, 0.0], [0.0, 3.841, 0.0], [0.0, 0.0, 5.432]], "symbols": ["Si", "Si", "Si", "Si"], "positions_A": [[0.0, 0.0, 0.679], [1.92, 0.0, 2.037], [1.92, 1.92, 3.395], [0.0, 1.92, 4.753]]}, "structure_after_relaxing": {"cell_A": [[3.841, 0.0, 0.0], [0.0, 3.841, 0.0], [0.0, 0.0, 5.432]], "symbols": ["Si", "Si", "Si", "Si"], "positions_A": [[0.0, 0.0, 0.679], [1.92, 0.0, 2.037], [1.92, 1.92, 3.395], [0.0, 1.92, 4.753]]}}, "second_layer": {"material": "Si0.71875Ge0.28125", "cell": "one special quasirandom structure of 32 atoms", "unstrained_a_by_Vegards_law_A": 5.493, "mean_strain_in_plane_percent": -1.11, "strain_along_growth_axis_percent": 0.62, "mean_tensile_stress_in_plane_GPa": -1.8, "mean_bond_lengths_A": {"Ge–Ge": 2.413, "Si–Ge": 2.383, "Si–Si": 2.345}, "band_gap_eV": {"HSE06": 0.957, "HSE06 with spin–orbit coupling": 0.915}, "HSE06_valleys_above_conduction_edge_eV": {"Δ": [0.0, 0.0, 0.14], "X": [0.11, 0.12, 0.22], "L": [0.84, 0.84, 0.83, 0.84], "Γ": [2.12]}, "splitting_of_top_two_valence_bands_from_its_parents_under_this_strain_eV": 0.059, "small_cells_own_highest_level_above_the_valence_edge_eV": -0.001, "structure_before_relaxing": {"cell_A": [[7.682, 0.0, 0.0], [0.0, 7.682, 0.0], [0.0, 0.0, 11.102]], "symbols": ["Si", "Si", "Si", "Si", "Ge", "Si", "Si", "Ge", "Si", "Si", "Si", "Si", "Si", "Ge", "Si", "Si", "Ge", "Si", "Si", "Si", "Ge", "Ge", "Ge", "Si", "Si", "Si", "Ge", "Si", "Si", "Si", "Ge", "Si"], "positions_A": [[0.0, 0.0, 0.694], [1.92, 0.0, 2.082], [1.92, 1.92, 3.469], [0.0, 1.92, 4.857], [0.0, 0.0, 6.245], [1.92, 0.0, 7.633], [1.92, 1.92, 9.02], [0.0, 1.92, 10.408], [0.0, 3.841, 0.694], [1.92, 3.841, 2.082], [1.92, 5.762, 3.469], [0.0, 5.762, 4.857], [0.0, 3.841, 6.245], [1.92, 3.841, 7.633], [1.92, 5.762, 9.02], [0.0, 5.762, 10.408], [3.841, 0.0, 0.694], [5.762, 0.0, 2.082], [5.762, 1.92, 3.469], [3.841, 1.92, 4.857], [3.841, 0.0, 6.245], [5.762, 0.0, 7.633], [5.762, 1.92, 9.02], [3.841, 1.92, 10.408], [3.841, 3.841, 0.694], [5.762, 3.841, 2.082], [5.762, 5.762, 3.469], [3.841, 5.762, 4.857], [3.841, 3.841, 6.245], [5.762, 3.841, 7.633], [5.762, 5.762, 9.02], [3.841, 5.762, 10.408]]}, "structure_after_relaxing": {"cell_A": [[7.682, 0.0, 0.0], [0.0, 7.682, 0.0], [0.0, 0.0, 11.054]], "symbols": ["Si", "Si", "Si", "Si", "Ge", "Si", "Si", "Ge", "Si", "Si", "Si", "Si", "Si", "Ge", "Si", "Si", "Ge", "Si", "Si", "Si", "Ge", "Ge", "Ge", "Si", "Si", "Si", "Ge", "Si", "Si", "Si", "Ge", "Si"], "positions_A": [[0.007, -0.021, 0.724], [1.901, -0.003, 2.109], [1.917, 1.935, 3.444], [0.004, 1.948, 4.805], [0.039, 0.004, 6.192], [1.925, -0.0, 7.642], [1.941, 1.909, 8.986], [0.03, 1.923, 10.395], [0.013, 3.861, 0.721], [1.923, 3.844, 2.078], [1.92, 5.747, 3.449], [0.027, 5.734, 4.826], [-0.011, 3.838, 6.192], [1.921, 3.841, 7.594], [1.917, 5.773, 9.008], [0.024, 5.757, 10.4], [3.834, 0.003, 0.701], [5.781, 0.02, 2.078], [5.765, 1.928, 3.442], [3.837, 1.945, 4.799], [3.803, -0.0, 6.186], [5.758, -0.005, 7.594], [5.74, 1.959, 8.985], [3.813, 1.948, 10.373], [3.826, 3.839, 0.7], [5.758, 3.822, 2.047], [5.761, 5.755, 3.449], [3.814, 5.737, 4.82], [3.853, 3.841, 6.186], [5.762, 3.846, 7.546], [5.765, 5.723, 9.008], [3.817, 5.735, 10.378]]}}, "superlattice_before_relaxing": {"cell_A": [[7.682, 0.0, 0.0], [0.0, 7.682, 0.0], [0.0, 0.0, 32.876]], "symbols": ["Si", "Si", "Si", "Si", "Si", "Si", "Si", "Si", "Si", "Si", "Si", "Si", "Si", "Si", "Si", "Si", "Si", "Si", "Si", "Si", "Si", "Si", "Si", "Si", "Si", "Si", "Si", "Si", "Si", "Si", "Si", "Si", "Si", "Si", "Si", "Si", "Si", "Si", "Si", "Si", "Si", "Si", "Si", "Si", "Si", "Si", "Si", "Si", "Si", "Si", "Si", "Si", "Ge", "Si", "Si", "Ge", "Si", "Si", "Si", "Si", "Si", "Ge", "Si", "Si", "Ge", "Si", "Si", "Si", "Ge", "Ge", "Ge", "Si", "Si", "Si", "Ge", "Si", "Si", "Si", "Ge", "Si", "Si", "Si", "Si", "Si", "Si", "Si", "Si", "Si", "Ge", "Si", "Si", "Si", "Si", "Si", "Ge", "Si"], "positions_A": [[0.0, 0.0, 0.679], [1.92, 0.0, 2.037], [1.92, 1.92, 3.395], [0.0, 1.92, 4.753], [0.0, 0.0, 6.111], [1.92, 0.0, 7.469], [1.92, 1.92, 8.827], [0.0, 1.92, 10.185], [0.0, 0.0, 11.543], [1.92, 0.0, 12.901], [1.92, 1.92, 14.259], [0.0, 1.92, 15.617], [0.0, 3.841, 0.679], [1.92, 3.841, 2.037], [1.92, 5.762, 3.395], [0.0, 5.762, 4.753], [0.0, 3.841, 6.111], [1.92, 3.841, 7.469], [1.92, 5.762, 8.827], [0.0, 5.762, 10.185], [0.0, 3.841, 11.543], [1.92, 3.841, 12.901], [1.92, 5.762, 14.259], [0.0, 5.762, 15.617], [3.841, 0.0, 0.679], [5.762, 0.0, 2.037], [5.762, 1.92, 3.395], [3.841, 1.92, 4.753], [3.841, 0.0, 6.111], [5.762, 0.0, 7.469], [5.762, 1.92, 8.827], [3.841, 1.92, 10.185], [3.841, 0.0, 11.543], [5.762, 0.0, 12.901], [5.762, 1.92, 14.259], [3.841, 1.92, 15.617], [3.841, 3.841, 0.679], [5.762, 3.841, 2.037], [5.762, 5.762, 3.395], [3.841, 5.762, 4.753], [3.841, 3.841, 6.111], [5.762, 3.841, 7.469], [5.762, 5.762, 8.827], [3.841, 5.762, 10.185], [3.841, 3.841, 11.543], [5.762, 3.841, 12.901], [5.762, 5.762, 14.259], [3.841, 5.762, 15.617], [0.007, 7.661, 17.02], [1.901, 7.679, 18.405], [1.917, 1.935, 19.74], [0.004, 1.948, 21.101], [0.039, 0.004, 22.488], [1.925, 7.682, 23.938], [1.941, 1.909, 25.282], [0.03, 1.923, 26.691], [0.013, 3.861, 17.017], [1.923, 3.844, 18.374], [1.92, 5.747, 19.745], [0.027, 5.734, 21.122], [7.671, 3.838, 22.488], [1.921, 3.841, 23.89], [1.917, 5.773, 25.304], [0.024, 5.757, 26.696], [3.834, 0.003, 16.997], [5.781, 0.02, 18.374], [5.765, 1.928, 19.738], [3.837, 1.945, 21.095], [3.803, 7.682, 22.482], [5.758, 7.677, 23.89], [5.74, 1.959, 25.281], [3.813, 1.948, 26.669], [3.826, 3.839, 16.996], [5.758, 3.822, 18.343], [5.761, 5.755, 19.745], [3.814, 5.737, 21.116], [3.853, 3.841, 22.482], [5.762, 3.846, 23.842], [5.765, 5.723, 25.304], [3.817, 5.735, 26.674], [0.007, 7.661, 28.073], [1.901, 7.679, 29.458], [1.917, 1.935, 30.793], [0.004, 1.948, 32.155], [0.013, 3.861, 28.071], [1.923, 3.844, 29.427], [1.92, 5.747, 30.799], [0.027, 5.734, 32.175], [3.834, 0.003, 28.051], [5.781, 0.02, 29.428], [5.765, 1.928, 30.792], [3.837, 1.945, 32.149], [3.826, 3.839, 28.05], [5.758, 3.822, 29.397], [5.761, 5.755, 30.799], [3.814, 5.737, 32.17]]}, "superlattice_after_relaxing": {"cell_A": [[7.682, 0.0, 0.0], [0.0, 7.682, 0.0], [0.0, 0.0, 32.876]], "symbols": ["Si", "Si", "Si", "Si", "Si", "Si", "Si", "Si", "Si", "Si", "Si", "Si", "Si", "Si", "Si", "Si", "Si", "Si", "Si", "Si", "Si", "Si", "Si", "Si", "Si", "Si", "Si", "Si", "Si", "Si", "Si", "Si", "Si", "Si", "Si", "Si", "Si", "Si", "Si", "Si", "Si", "Si", "Si", "Si", "Si", "Si", "Si", "Si", "Si", "Si", "Si", "Si", "Ge", "Si", "Si", "Ge", "Si", "Si", "Si", "Si", "Si", "Ge", "Si", "Si", "Ge", "Si", "Si", "Si", "Ge", "Ge", "Ge", "Si", "Si", "Si", "Ge", "Si", "Si", "Si", "Ge", "Si", "Si", "Si", "Si", "Si", "Si", "Si", "Si", "Si", "Ge", "Si", "Si", "Si", "Si", "Si", "Ge", "Si"], "positions_A": [[0.001, 0.005, 0.664], [1.92, 0.007, 2.028], [1.92, 1.92, 3.395], [-0.002, 1.92, 4.749], [-0.001, -0.001, 6.106], [1.921, -0.0, 7.464], [1.921, 1.92, 8.825], [-0.0, 1.919, 10.183], [-0.001, -0.001, 11.545], [1.92, -0.003, 12.905], [1.916, 1.924, 14.255], [0.005, 1.918, 15.626], [0.003, 3.836, 0.672], [1.922, 3.834, 2.031], [1.921, 5.762, 3.382], [-0.0, 5.762, 4.743], [-0.001, 3.842, 6.106], [1.921, 3.841, 7.465], [1.921, 5.762, 8.825], [-0.001, 5.763, 10.182], [-0.001, 3.842, 11.537], [1.914, 3.844, 12.899], [1.916, 5.759, 14.267], [-0.001, 5.764, 15.637], [3.839, 0.008, 0.666], [5.762, 0.001, 2.024], [5.761, 1.92, 3.386], [3.843, 1.92, 4.748], [3.841, -0.001, 6.105], [5.76, -0.001, 7.465], [5.76, 1.92, 8.825], [3.841, 1.921, 10.187], [3.841, -0.001, 11.546], [5.762, -0.001, 12.906], [5.766, 1.922, 14.263], [3.836, 1.942, 15.605], [3.838, 3.833, 0.665], [5.76, 3.84, 2.025], [5.76, 5.762, 3.383], [3.84, 5.762, 4.744], [3.841, 3.842, 6.105], [5.761, 3.842, 7.466], [5.76, 5.762, 8.825], [3.841, 5.761, 10.186], [3.842, 3.842, 11.547], [5.767, 3.842, 12.902], [5.766, 5.76, 14.266], [3.842, 5.74, 15.615], [0.006, 7.688, 17.0], [1.896, 7.684, 18.395], [1.917, 1.939, 19.731], [0.007, 1.95, 21.1], [0.042, 0.003, 22.488], [1.926, 7.681, 23.942], [1.942, 1.91, 25.287], [0.031, 1.926, 26.7], [0.0, 3.835, 16.986], [1.919, 3.839, 18.345], [1.915, 5.742, 19.726], [0.031, 5.732, 21.118], [7.672, 3.838, 22.487], [1.922, 3.842, 23.892], [1.918, 5.772, 25.31], [0.026, 5.754, 26.705], [3.836, 0.005, 16.999], [5.786, 0.026, 18.37], [5.766, 1.928, 19.742], [3.834, 1.946, 21.093], [3.8, 7.679, 22.477], [5.757, 7.676, 23.891], [5.739, 1.962, 25.285], [3.812, 1.951, 26.678], [3.841, 3.836, 16.986], [5.763, 3.816, 18.342], [5.767, 5.756, 19.737], [3.811, 5.736, 21.101], [3.852, 3.844, 22.478], [5.762, 3.847, 23.841], [5.765, 5.72, 25.31], [3.816, 5.732, 26.684], [0.007, 7.66, 28.08], [1.901, 7.678, 29.464], [1.916, 1.921, 30.814], [-0.003, 1.925, 32.175], [0.018, 3.862, 28.09], [1.924, 3.845, 29.46], [1.922, 5.761, 30.826], [0.021, 5.757, 32.199], [3.835, 0.003, 28.057], [5.781, 0.019, 29.435], [5.766, 1.926, 30.8], [3.843, 1.919, 32.166], [3.821, 3.839, 28.067], [5.757, 3.822, 29.41], [5.76, 5.756, 30.812], [3.819, 5.763, 32.201]]}, "run_times": ["r²SCAN+rVV10 relaxation of a strained layer in VASP, 2 runs (4 to 32 atoms): 43 to 1,381 s each on 16 vCPUs (AMD EPYC).", "r²SCAN and HSE06 levels of a strained layer in VASP, 2 runs (4 to 32 atoms): 32 to 746 s each on 16 vCPUs (AMD EPYC, Intel Xeon).", "r²SCAN levels of a strained layer, without and with spin–orbit coupling, in VASP, 2 runs (4 to 32 atoms): 29 to 443 s each on 16 vCPUs (AMD EPYC, Intel Xeon).", "r²SCAN relaxation of the superlattice in VASP (96 atoms): 496 s on 60 vCPUs (AMD EPYC)."]}